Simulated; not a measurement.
{"formula": "Yb2Te5O13", "space_group": "P-1", "property": "a calculation that gave no result", "of": {"calculation": "small strains"}, "method": {"name": "small strains, for the crystal as relaxed in r²SCAN+rVV10", "program": "The DFT code for the ground state"}, "notes": ["The remaining notes are on the crystal's structure and ground state.", "r²SCAN binds trivalent Yb too weakly, by about 0.6 eV for each Yb atom beyond its usual error, and divalent YbCl₂ by 0.4, in our tests against measurement. It also puts Yb's filled 4f levels too high, which narrows the gap of a compound of divalent Yb or closes it.", "Beside the open 4f shell of trivalent Ce, Eu or Yb, the gap in r²SCAN+rVV10 usually opens at the 4f levels, and was 4 to 8 times too narrow in our tests on five oxides.", "r²SCAN+rVV10 can choose the wrong magnetic order, or give one to a crystal that really has none."], "caution": "The crystal's structure or ground state is in some doubt; see the notes after the results.", "structure": {"cell": {"a": 6.854, "b": 8.581, "c": 10.42, "alpha": 88.43, "beta": 86.63, "gamma": 74.73}, "sites": [["Yb", "2i", 0.0005, 0.2603, 0.2614], ["Yb", "2i", 0.4486, 0.4709, 0.3195], ["Te", "2i", 0.1271, 0.3494, 0.6047], ["Te", "2i", 0.1573, 0.804, 0.1348], ["Te", "2i", 0.2728, 0.396, 0.9811], ["Te", "2i", 0.2912, 0.8804, 0.4706], ["Te", "2i", 0.4362, 0.905, 0.8027], ["O", "2i", 0.0426, 0.3515, 0.0648], ["O", "2i", 0.0578, 0.8215, 0.5362], ["O", "2i", 0.0626, 0.2696, 0.7802], ["O", "2i", 0.0624, 0.0162, 0.1915], ["O", "2i", 0.1272, 0.4924, 0.3981], ["O", "2i", 0.2337, 0.4995, 0.6845], ["O", "2i", 0.3137, 0.7351, 0.7905], ["O", "2i", 0.3275, 0.2241, 0.2782], ["O", "2i", 0.3367, 0.7391, 0.2678], ["O", "2i", 0.3369, 0.5132, 0.1154], ["O", "2i", 0.3448, 0.9847, 0.6228], ["O", "2i", 0.4588, 0.1921, 0.0171], ["O", "2i", 0.4676, 0.6724, 0.4981]], "relaxed_in": "r²SCAN+rVV10", "starting_structure": "a measured one from the Crystallography Open Database"}, "ground_state": {"method": "r²SCAN+rVV10", "program": "dft", "energy_above_hull_meV_per_atom": 1, "magnetic_order": "antiferromagnetic", "kind_of_order_is_decided_in_this_method": false}, "notes_on_the_results": {"notes": ["It was stopped before it finished.", "The remaining notes are on the crystal's structure and ground state.", "The magnetic order is undecided, since the lowest states are too close to rank with confidence.", "The ground state's band edges weren't searched for again with spin–orbit coupling, so its gap with that may be too wide."]}, "run_times": {"this_calculation": ["r²SCAN+rVV10 relaxation in a fixed cell, with its SCF unconverged, 9 runs (40 atoms, 96 k-points, spin-polarised): 24 to 54 min each on 16 vCPUs, summing to 5.9 h.", "r²SCAN+rVV10 relaxation in a fixed cell, 4 runs (40 atoms, 96 k-points, spin-polarised): from 2.5 h (11 steps) to 4.6 h (13 steps) on 16 vCPUs (Intel Xeon), summing to 15 h.", "r²SCAN+rVV10 relaxation in a fixed cell, 9 runs (40 atoms, 96 k-points, spin-polarised): from 71 min (3 steps) to 4.6 h (13 steps) on 32 vCPUs (Intel Xeon), summing to 32 h.", "Together these used 1350 vCPU-hours."]}}